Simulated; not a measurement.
{"property": "capture of carriers at a defect's level", "host": "wurtzite AlN", "formula": "AlN", "space_group": "P6_3mc", "defect": "C on a site of N next to Y on a site of Al", "symbol": "C_N–Y_Al", "level": "(+1/0)", "series": ["Capture at the levels of C_N–Y_Al in wurtzite AlN", "Capture at the (+1/0) level of C_N in wurtzite AlN, alone and with a neighbouring defect", "Capture at the (+1/0) level of Y_Al in wurtzite AlN, alone and with a neighbouring defect"], "method": "Every value is calculated by DFT, and not measured, in our plane-wave PAW DFT code. Each is under its method's name: the screened hybrid HSE06; DD-r²SCAN, which is r²SCAN with a share of 1/ε∞ = 0.236 of unscreened exact exchange; the middle-range hybrid HISS; or plain r²SCAN, whose gap is too narrow. The cell has 160 sites, on r²SCAN's lattice, with one mean-value k-point and smooth cutoffs centred on 480 eV (HSE06 and HISS) and 510 eV (DD-r²SCAN and r²SCAN). Each charge's start came from a search of many sites, shapes and spins in r²SCAN and HSE06, on an earlier build. HSE06 relaxed those starts. To find two states that a downhill path joins, one charge's structure is then given the other charge and relaxed. Each method relaxed both states at those spins, and followed each along the line through the minima, with closed shells kept unpolarised. Lower electronic states were searched for at both minima's structures, and not at the other points. The points take a looser SCF tolerance than the default, which moved a test's energy by under 0.2 meV. Where the carrier leaves its orbital on the defect, the difference of the two curves is extended as a straight line. Levels have Kumagai and Oba's correction (Phys. Rev. B 89, 195205), and count from that method's own band edges. The ions beyond the cell are added, as a second vibration that a point charge displaces, to the relaxation energies, Huang–Rhys factors, light, barriers and cross-sections. Cross-sections follow Alkauskas, Yan and Van de Walle (Phys. Rev. B 90, 075202), on each method's anharmonic curves. All take HSE06's electron–phonon coupling with the bands within 26 meV of the edge, uncorrected for the cell's charge, and a point charge's Sommerfeld factor at HSE06's harmonic mean mass. That analysis is by our own code. There is no spin–orbit coupling, dispersion term, vibrational entropy or narrowing of the gap by vibrations.", "lab_check": {"result": "This kind missed most of the marks that were set before it was compared with measurements. Only its levels passed. The figures are HSE06's, mostly for Si, Ge and GaN, and no gate oxide or silicon nitride was checked.", "levels": "Passed in HSE06 and DD-r²SCAN, and missed in the other two. 55 of 57 were found, and missed by 0.13 eV on average (10% of the gap), and by up to 0.67. DD-r²SCAN's missed by 0.13, HISS's by 0.18 and r²SCAN's by 0.28. Differences within a host missed by 0.14 eV, which is 90% of their mean size, though those over 0.2 eV had the right sign in 93% of pairs. The only three in oxides (Ga₂O₃ and ZnO) were all about 0.4 eV too shallow (34 to 71% of their depth). HSE06's gaps of GaN and AlN are 8% too narrow, and the other hybrids' 5 to 16% too wide. Oxides' gaps may be further off.", "relaxation_energies": "Missed. 20 were too large by 0.17 eV on average (53% of the measured mean), as an offset and not a factor, and the other hybrids' were larger still. In GaN about 0.07 eV of that comes from how the measured ones are defined. Changes within a host were good to 28%, and those over 0.1 eV had the right sign in 96% of pairs. Ten phonon energies were 37% too low, largely as they leave out the ions beyond the cell.", "light": "Missed. All 16 energies were too low, by 0.45 eV on average (17%; DD-r²SCAN's missed by 12% and HISS's by 11%) and by up to 1.3 in ZnO, though changes over 0.2 eV within a host all had the right sign. Ten widths in GaN were within 11% on average, but their order was unreliable.", "cross_sections": "Missed badly. 30 of 44 got a value. The 16 that release under three times their relaxation energy were off by a median factor of 10, and by up to 10⁵. The other 14 were off by a median factor of about 6,000, and by up to 10¹⁰ or more, nearly all too low, as were all 7 at attractive centres.", "barriers": "Missed. The cross-sections' own had a value for only 11, which missed by 0.02 eV on average, or as much as their size. Of the 16 classical barriers on the curves, 8 were under 0.1 eV, and the rest were 0.12 to 2.3 eV. So a high barrier or a small cross-section here doesn't show that the real capture is slow."}, "known_error": "A random sample, of 69 levels of 25 defects, was repeated in HSE06 in a cell about twice as large, at one k-point. In gaps over 2 eV the levels moved by 0.3% of the gap on average, the relaxation energies by 1.5% of their mean and the barriers by 5% of theirs. In narrower gaps those were 1.3%, 7% and 27%, the last mostly in a few cases. Cross-sections typically moved under twofold, but at worst by over 10⁵ (in Ge). By the later, fuller set of those repeats, about one in nine distances between the minima, and one in seven Huang–Rhys factors, moved by 10% or more. Searching 26 crossings in all coordinates changed their barriers by about 20% of their mean, and lowered 5 by over 0.1 eV. In a small cell, VASP's HSE06 repeated 172 sums of the two relaxation energies to 0.3% of their mean in the wider gaps, and to 0.5% in the narrower. In one more it ended in another electronic state, and was 55% higher. A barrier that rests on an extended curve is rough. Searching 61 defects again, with three times the random moves, found a lower state at 7 of their 183 stable charges (4%).", "definitions": "Q is the mass-weighted distance along the straight line from the higher charge's minimum (x = 0) to the lower's (x = 1). A charge's relaxation energy is its energy at the other's structure above its own minimum. Its phonon energy is from the cell's curvature along Q about that minimum, and its Huang–Rhys factor counts the phonons in its relaxation. A barrier on the curves is the least classical energy at which the two states meet, with the carrier at its band's edge. Tunnelling or a crossing off the line can make a real activation energy far lower, and a repulsive centre's field adds to it. Marcus's is (released − λ)²/4λ, for the mean relaxation energy λ, where the two are within twofold. A capture is inverted if it releases more than the final charge's relaxation energy. Light's energies are vertical ones, between the level and that band's edge. They're given where they lie in the gap and both charges keep the carrier on the defect, and don't show that it glows. A width is at half height, for a Gaussian. It takes one vibration along the line for all those in the cell, and so is narrower than they would give wherever soft and stiff ones both take part. A cross-section is for direct capture by many phonons alone, into one final structure, and is the coefficient over √(3kT/m), with the density-of-states mass. It leaves out capture through excited or hydrogen-like states, other vibrations, Auger capture and light, so a real one can be far larger. The carrier is taken to be in its band, though many oxides trap holes by themselves. A host's atom between the sites, with an empty site beside it, has sometimes just swung aside by about 1 Å, with its bonds whole. A small v is a vacancy.", "notes_with_values_in_HSE06_unless_they_name_another_method": ["Some of these results are doubtful; see the notes after them."], "band_gap_eV": {"HSE06": 5.59, "DD-r²SCAN": 6.65, "HISS": 6.62, "r²SCAN": 4.91}, "level_above_valence_band_eV": {"HSE06": 0.54, "DD-r²SCAN": 0.83, "HISS": 0.77, "r²SCAN": 0.1}, "distance_between_the_minima_u½Å": {"HSE06": 1.56, "DD-r²SCAN": 1.5, "HISS": 1.46, "r²SCAN": 1.53}, "longest_move_of_an_atom_Å": {"HSE06": 0.16, "DD-r²SCAN": 0.16, "HISS": 0.15, "r²SCAN": 0.16}, "part_of_each_relaxation_energy_from_ions_beyond_the_cell_eV": 0.2, "states": [{"charge": 1, "net_spin_μB": 0, "structure_in_HSE06": "One C lies 0.48 Å from a 4-fold site of N, with 3 Al at 1.98 to 1.99 Å and 1 Y at 2.26 Å. One Y lies on a 4-fold site of Al, with 4 N at 2.15 to 3.12 Å and 1 C at 2.26 Å. Those two atoms are 2.26 Å apart.", "relaxation_energy_eV": {"HSE06": 0.63, "DD-r²SCAN": 0.66, "HISS": 0.7, "r²SCAN": 0.53}, "phonon_energy_meV": {"HSE06": 39, "DD-r²SCAN": 42, "HISS": 45, "r²SCAN": 36}, "Huang_Rhys_factor": {"HSE06": 13.0, "DD-r²SCAN": 13.0, "HISS": 13.0, "r²SCAN": 11.0}}, {"charge": 0, "net_spin_μB": 1, "structure_in_HSE06": "One C lies 0.31 Å from a 4-fold site of N, with 3 Al at 1.94 Å and 1 Y at 2.22 Å. One Y lies on a 4-fold site of Al, with 4 N at 2.16 to 2.98 Å and 1 C at 2.22 Å. Those two atoms are 2.22 Å apart.", "relaxation_energy_eV": {"HSE06": 0.66, "DD-r²SCAN": 0.69, "HISS": 0.73, "r²SCAN": 0.59}, "phonon_energy_meV": {"HSE06": 40, "DD-r²SCAN": 43, "HISS": 46, "r²SCAN": 37}, "Huang_Rhys_factor": {"HSE06": 13.0, "DD-r²SCAN": 13.0, "HISS": 13.0, "r²SCAN": 12.0}}], "electron_capture": {"reaction": "C_N–Y_Al(+1) + e⁻ → C_N–Y_Al(0)", "centre": "attractive", "energy_released_eV": {"HSE06": 5.05, "DD-r²SCAN": 5.82, "HISS": 5.85, "r²SCAN": 4.81}, "barrier_on_the_curves_eV": {"HSE06": "over 2.5", "DD-r²SCAN": "over 2.5", "HISS": "over 2.5", "r²SCAN": "over 2.5"}, "Marcus's_barrier_eV": {"HSE06": "over 2.5", "DD-r²SCAN": "over 2.5", "HISS": "over 2.5", "r²SCAN": "over 2.5"}, "emitted_light_eV": {"HSE06": 4.39, "DD-r²SCAN": 5.13, "HISS": 5.12, "r²SCAN": 4.22}, "its_width_at_0_K_eV": {"HSE06": 0.48, "DD-r²SCAN": 0.49, "HISS": 0.51, "r²SCAN": 0.46}, "absorbed_light_that_frees_the_carrier_eV": {"DD-r²SCAN": 6.48, "HISS": 6.56}, "doubts_on_the_cross_section": "In HSE06 the capture releases over three times its relaxation energy, where one vibration gives far too little, and other routes usually take over. An attractive centre often captures much faster through its hydrogen-like states.", "direct_multiphonon_cross_section_at_300_K_cm²": {"HSE06": "under 1e-24", "DD-r²SCAN": "under 1e-24", "HISS": "under 1e-24", "r²SCAN": "under 1e-24"}, "in_HSE06": {"coupling_eV_per_u½Å": 0.016, "coupling_taken_at": "C_N–Y_Al(0)", "Sommerfeld_factor_at_300_K": 11.0}}, "hole_capture": {"reaction": "C_N–Y_Al(0) + h⁺ → C_N–Y_Al(+1)", "centre": "neutral", "energy_released_eV": {"HSE06": 0.54, "DD-r²SCAN": 0.83, "HISS": 0.77, "r²SCAN": 0.1}, "barrier_on_the_curves_eV": {"HSE06": 0.0, "DD-r²SCAN": 0.01, "HISS": 0.0}, "Marcus's_barrier_eV": {"HSE06": 0.0, "DD-r²SCAN": 0.01, "HISS": 0.0, "r²SCAN": 0.1}, "emitted_light_eV": {"DD-r²SCAN": 0.16, "HISS": 0.06}, "absorbed_light_that_frees_the_carrier_eV": {"HSE06": 1.2, "DD-r²SCAN": 1.52, "HISS": 1.5, "r²SCAN": 0.69}, "direct_multiphonon_cross_section_at_300_K_cm²": {"HSE06": 3.1e-15, "DD-r²SCAN": 2.6e-15, "HISS": 2.8e-15, "r²SCAN": 9.8e-17}, "its_range_among_the_hybrids_in_decades": 0.1, "in_HSE06": {"coupling_eV_per_u½Å": 0.021, "coupling_taken_at": "C_N–Y_Al(+1)", "Sommerfeld_factor_at_300_K": 1.0, "coefficient_at_300_K_cm³_per_s": 2.9e-08, "cross_section_cm²": {"150 K": 4.8e-15, "450 K": 2.3e-15}, "its_activation_energy_near_300_K_eV": -0.02}}, "agreement_between_methods": {"the_level_lies": {"in the gap's lower half": "HSE06, DD-r²SCAN, HISS and r²SCAN"}, "the_lower_barrier_on_the_curves_is": {"the hole's": "HSE06, DD-r²SCAN, HISS and r²SCAN"}, "the_electron's_capture_is": {"inverted": "HSE06, DD-r²SCAN, HISS and r²SCAN"}, "the_hole's_capture_is": {"not inverted": "HSE06 and r²SCAN", "inverted": "DD-r²SCAN and HISS"}, "range_of_λ_among_the_hybrids_as_percent_of_its_mean": 11}, "atoms_in_HSE06": {"orbital_that_takes_the_carrier": "By Löwdin's projections at x = 0.5 and one k-point, which can make like atoms differ, it has 57% on C1 (mostly p), 10% on Y1 (mostly d), 7% on N4 (mostly p), 7% on N5 (mostly p) and 7% on N6 (mostly p), and 4% on the half of the atoms that is furthest from the defect.", "bonds_and_near_distances_that_change_most_Å_from_+1_to_0": ["N7–Y1 3.123 → 2.982", "C1–Y1 2.263 → 2.217", "Al2–C1 1.986 → 1.941", "Al1–C1 1.985 → 1.941", "Al3–C1 1.986 → 1.942", "Al4–N8 1.875 → 1.917"], "columns": "atom | place at x = 0, in Å from the defect's middle | move to x = 1, in Å | moments at x = 0 and 1, in μB | Bader charges likewise", "nearest_atoms": ["C1 | 0.00 0.00 1.13 | 0.00 0.00 -0.16 | 0.00 0.54 | -1.89 -2.31", "Y1 | 0.00 0.00 -1.13 | 0.00 0.00 -0.12 | 0.00 0.15 | 1.97 1.95", "Al1 | 1.71 0.99 1.31 | -0.06 -0.03 -0.01 | 0.00 0.04 | 2.46 2.46", "Al2 | -1.71 0.99 1.32 | 0.06 -0.03 -0.01 | 0.00 0.04 | 2.46 2.46", "Al3 | 0.00 -1.98 1.31 | 0.00 0.07 -0.01 | 0.00 0.04 | 2.46 2.46", "N1 | -1.74 1.01 -1.89 | -0.04 0.02 -0.01 | 0.00 0.00 | -2.33 -2.35", "N2 | 1.74 1.01 -1.89 | 0.04 0.02 -0.01 | 0.00 0.00 | -2.33 -2.35", "N3 | 0.00 -2.01 -1.89 | 0.00 -0.05 -0.01 | 0.00 0.00 | -2.34 -2.35", "Al4 | 0.00 0.00 3.77 | 0.00 0.00 -0.07 | 0.00 0.02 | 2.49 2.49", "N4 | 0.00 -1.80 3.19 | 0.00 -0.03 0.01 | 0.00 0.04 | -2.39 -2.46", "N5 | 1.56 0.90 3.19 | 0.02 0.01 0.01 | 0.00 0.04 | -2.39 -2.46", "N6 | -1.56 0.91 3.19 | -0.02 0.01 0.00 | 0.00 0.04 | -2.39 -2.46", "N7 | 0.00 0.00 -4.25 | 0.00 0.00 0.03 | 0.00 0.01 | -2.48 -2.47", "N8 | 0.00 0.00 5.65 | 0.00 0.00 -0.03 | 0.00 0.00 | -2.48 -2.48"]}, "curves_in_HSE06": {"columns": "x | Q in u½Å | the cell's energy in eV above its own minimum, of C_N–Y_Al(+1) | of C_N–Y_Al(0). Brackets mark a point that the curve leaves out, as one charge's electrons are changing their state there or before it, and a dash one that wasn't obtained.", "points": ["-2.36 | -3.69 | 2.600 | 5.176", "-1.74 | -2.72 | 1.402 | 3.462", "-1.15 | -1.79 | 0.605 | 2.137", "-0.56 | -0.88 | 0.144 | 1.135", "0.00 | 0.00 | 0.000 | 0.465", "0.25 | 0.39 | 0.028 | 0.261", "0.50 | 0.78 | 0.110 | 0.116", "0.75 | 1.17 | 0.244 | 0.029", "1.00 | 1.56 | 0.429 | 0.000", "1.55 | 2.42 | 0.996 | 0.140", "2.14 | 3.34 | (1.787) | 0.599", "2.74 | 4.28 | (2.705) | 1.398", "3.38 | 5.28 | – | 2.596"]}, "host_crystal": {"primitive_cell_Å": ["3.1071 0.0000 0.0000", "-1.5536 2.6908 0.0000", "0.0000 0.0000 4.9789"], "supercell_matrix": [[-4, 0, 0], [1, -2, 2], [2, 5, 0]], "nearest_image_Å": 12.4, "means_over_directions_in_r²SCAN": {"optical_permittivity": 4.24, "static_permittivity": 8.23, "mean_longitudinal_optical_phonon_meV": 113}, "masses_of_one_band_and_valley_in_HSE06": {"electron": {"density_of_states": 0.3, "harmonic_mean": 0.3}, "hole": {"density_of_states": 1.6, "harmonic_mean": 0.64}}}, "notes_on_the_results": {"notes_with_values_in_HSE06_unless_they_name_another_method": ["C_N–Y_Al(+1) is never the lowest charge (a negative U), by at least 0.09 eV: +3 and 0 are equal at 0.63 eV from the valence band's edge.", "In the search for starts C_N–Y_Al(+1) had another spin within 0.1 eV, so its spin is undecided.", "At its own structure C_N–Y_Al(+1) has a lower electronic state than the one whose values are given: by 0.10 eV in DD-r²SCAN (net spin 0 μB), 0.06 eV in HISS (net spin 0 μB) and 0.03 eV in r²SCAN (net spin 0 μB).", "At the other charge's structure C_N–Y_Al(+1) has a lower electronic state than the one whose values are given: by 0.15 eV in DD-r²SCAN (net spin 0 μB), 0.10 eV in HISS (net spin 0 μB) and 0.06 eV in r²SCAN (net spin 0 μB).", "When the lowest C_N–Y_Al(+1) was given an electron, it relaxed to a state 0.10 eV above the lowest C_N–Y_Al(0)."]}, "run_times": ["HSE06 relaxation and search for lower electronic states in our DFT code, 4 runs (160 atoms): 21 to 43 s each on one H100.", "HSE06 in our DFT code: both charges' relaxations, the points of both curves, and the searches for lower electronic states (160 atoms): 257 s on one H100.", "HSE06 relaxation of the perfect supercell, and band edges in the primitive cell, in our DFT code (160 atoms): 16 s on one H200.", "HSE06 electron–phonon couplings with the band edges in our DFT code (160 atoms): 84 s on one H100.", "DD-r²SCAN in our DFT code: both charges' relaxations, the points of both curves, and the searches for lower electronic states (160 atoms): 411 s on one H100.", "DD-r²SCAN relaxation of the perfect supercell, and band edges in the primitive cell, in our DFT code (160 atoms): 17 s on one H200.", "HISS in our DFT code: both charges' relaxations, the points of both curves, and the searches for lower electronic states (160 atoms): 494 s on one H100.", "HISS relaxation of the perfect supercell, and band edges in the primitive cell, in our DFT code (160 atoms): 34 s on one H200.", "r²SCAN in our DFT code: both charges' relaxations, the points of both curves, and the searches for lower electronic states (160 atoms): 1,756 s on 32 vCPUs (AMD EPYC 9755).", "r²SCAN relaxation of the perfect supercell, and band edges in the primitive cell, in our DFT code (160 atoms): 12 s on one H200."]}